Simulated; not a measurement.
{"step": "O–H → H on another O, sought towards the channel's middle, in a cell of charge +1", "site": "one of the stack's own O atoms", "place": "4.1 Å into the amorphous InGa₃Zn₂O₈ from interface 1, amorphous InGa₃Zn₂O₈ under amorphous HfO₂", "stack": "amorphous HfO₂ on amorphous InGa₃Zn₂O₈", "series": ["a proton's hop in amorphous InGa₃Zn₂O₈, towards the channel's middle, in a stack of amorphous HfO₂ on amorphous InGa₃Zn₂O₈, by its depth at interface 1, amorphous InGa₃Zn₂O₈ under amorphous HfO₂"], "model": "The clean cell has 260 atoms and is 11.0 × 11.0 Å in the plane. It repeats 14 Å of amorphous InGa₃Zn₂O₈ and 12 Å of amorphous HfO₂, with no vacuum. The periodic stack has 14 Å of amorphous InGa₃Zn₂O₈ and 12 Å of amorphous HfO₂, with two abrupt interfaces and no hydrogen. Both glasses were melted and quenched together, with walls to keep their cations from mixing, on the learned potential NEP89, and then annealed on the learned potential PET-MAD, while a restraint kept the layers from polarising along the normal. This one was chosen from 8 that r²SCAN relaxed, by their energies, gaps, built-in fields and odd coordinations. It was quenched as InGaZnO₄, and Ga then replaced half of the In, evenly in depth and on the sites with fewer neighbours. r²SCAN aged it by keeping whichever of 601 local disturbances lowered it, and relaxed its atoms and its period at a fixed area. The glass rearranged on that replacement, with atoms moving by up to 2.3 Å, so a site may have other neighbours than in the InGaZnO₄ stack. It is one model of many possible local structures.", "method": "Plane-wave PAW DFT in our DFT code, with waves that fade out about a cutoff of 510 eV and end at 561, the one k-point (¼, ¼, ¼) and 0.01 eV of Gaussian smearing. A model of springs sketched routes for this step, with its possible partners and the sides from which they meet. A learned potential followed those, and proposed 2 routes. The meta-GGA r²SCAN took a single point at each one's top, and relaxed the ends of the lowest 1, with all atoms free in a fixed lattice. It ran a climbing-image nudged elastic band of five inner images on 1 of them. The screened hybrid HSE06 then relaxed that route's ends and band again. The values in the double range-separated hybrid HISS are single points on HSE06's structures. A charge's periodic images are removed by this study's own solution of Komsa and Pasquarello's model for layered dielectrics. A band edge is the bulk's in the same functional, lined up by the potential in its layer. Every functional's start, top and end were solved with a search for lower electronic states. This is one step at one site of one model, and another mechanism can be lower. The energies have no vibrations, tunnelling or temperature.", "known_errors": "Against 10 measured activation energies of H₂'s reaction with dangling bonds and of the H's loss, with zero-point terms, HSE06 was 0.35 eV off on average (16% of their size). That missed our marks, but beat predicting no change between like cases. The others' mean misses were: HISS 0.36 eV (17%), r²SCAN 0.39 eV (18%). At the Si and Ge of a channel, its barriers counted from H₂ in the gas were on average 0.33 eV too low (21%), and its energies to free an H atom 0.48 eV too high (18%). Some of the measured barriers count from H₂ dissolved in the oxide, which could move that first error by 0.1 eV (6%) either way. Those are all in Si, SiGe, SiC or SiO₂, and no other material's, passivant's or step's energy was checked. In 162 cases drawn at random, a wider search from another seed found a top over 0.1 eV lower in r²SCAN for 11, by up to 1.05 eV (65% of its barrier). In 124 cases, VASP's r²SCAN barrier on the same structures differed by 0.01 eV on average (0.9%).", "conventions": "The reaction energy is the end's less the start's. Each is this route's own local minimum, with the reactants or the products side by side, and their lowest form can lie well under it. Atoms keep their numbers in the clean stack, but for added ones and the site's own H, which follow those, and z runs across the layers. Each near atom is given in one periodic image, so a bond may cross the cell's edge. An IAO charge is an atom's charge in our DFT code's intrinsic atomic orbitals. This thin cell's gap is wider than the bulk's, so it can hold a carrier on atoms that it would leave in a thick layer.", "bonds_in_HSE06": {"broken": ["O95–H261"], "formed": ["O119–H261"]}, "barrier_eV": {"HSE06": 0.29, "HISS": 0.34, "r²SCAN": 0.28}, "reverse_barrier_eV": {"HSE06": 0.11, "HISS": 0.15, "r²SCAN": 0.1}, "reaction_energy_eV": {"HSE06": 0.18, "HISS": 0.19, "r²SCAN": 0.18}, "agreement_of_the_functionals": {"spread_of_the_barrier": "0.06 eV, or 21% of HSE06's barrier", "all_give_the_reaction_energy_one_sign": true}, "paths": {"HSE06": {"distance_along_it_angstrom": [0.0, 0.26, 0.52, 0.8, 0.96, 1.13, 1.3], "uncorrected_energy_eV": [0.0, 0.02, 0.12, 0.29, 0.24, 0.19, 0.18], "lengths_angstrom": {"O95–H261": [0.98, 0.99, 1.03, 1.27, 1.46, 1.63, 1.74], "O119–H261": [1.76, 1.67, 1.48, 1.17, 1.05, 1.0, 0.99]}}, "r²SCAN": {"distance_along_it_angstrom": [0.0, 0.27, 0.53, 0.79, 0.95, 1.14, 1.31], "uncorrected_energy_eV": [0.0, 0.03, 0.13, 0.28, 0.23, 0.18, 0.17], "lengths_angstrom": {"O95–H261": [0.99, 1.0, 1.05, 1.28, 1.47, 1.66, 1.8], "O119–H261": [1.79, 1.66, 1.47, 1.18, 1.06, 1.01, 0.99]}}}, "hydrogen's_vibrations_in_r²SCAN": {"moving_atoms_with_all_others_held": ["H261"], "harmonic_modes_per_cm": {"start": [898, 1146, 3185], "top": ["773i", 1336, 1641], "end": [981, 1064, 3132]}, "zero_point_energy_to_add_eV": {"barrier": {"H": -0.14, "D": -0.099}, "reverse_barrier": {"H": -0.136, "D": -0.096}, "reaction_energy": {"H": -0.003, "D": -0.002}}}, "rates": {"about": "Estimates as (kT/h) exp(−barrier/kT), with any zero-point term above, and with no entropy or tunnelling. They are for atoms that already lie as at that end, so the supply of a reactant isn't in them. A barrier under 0.15 eV has none, nor has a path with no top between its ends, or an end that is held or that lies over a dip. The isotope ratio is from the harmonic partition functions of the modes above. An error of 0.1 eV is a factor of 18 at 125 °C, and of 6 at 400 °C.", "forward at 125 °C": {"log10_per_second": {"HISS": 10.4}, "rate_over_that_with_D_for_every_moving_H": 3.5}, "forward at 400 °C": {"log10_per_second": {"HISS": 11.6}, "rate_over_that_with_D_for_every_moving_H": 2.3}}, "electrons_in_HSE06": {"gap of amorphous InGa₃Zn₂O₈, eV": 2.86, "start": {"iao_charges": {"H261": 0.36, "O95": -0.74, "O119": -0.8}}, "top": {"iao_charges": {"H261": 0.35, "O95": -0.8, "O119": -0.74}}, "end": {"iao_charges": {"H261": 0.37, "O95": -0.84, "O119": -0.69}}}, "ends_in_HSE06": {"start": [{"atom": "H261", "bonds_angstrom": {"O95": 0.984}}, {"atom": "O95", "bonds_angstrom": {"H261": 0.984, "Ga3": 2.146, "In26": 2.238}, "bond_angles_degrees": [91.5, 97.8, 102.2]}, {"atom": "O119", "bonds_angstrom": {"Ga18": 1.894, "Ga8": 1.897, "In34": 2.197}, "bond_angles_degrees": [110.7, 119.3, 126.9]}], "end": [{"atom": "H261", "bonds_angstrom": {"O119": 0.99}}, {"atom": "O95", "bonds_angstrom": {"Ga3": 1.985, "In26": 2.135, "In34": 2.158}, "bond_angles_degrees": [103.1, 125.4, 131.5]}, {"atom": "O119", "bonds_angstrom": {"H261": 0.99, "Ga18": 1.978, "Ga8": 1.989}, "bond_angles_degrees": [102.3, 107.8, 113.1]}]}, "near_atoms_in_HSE06_angstrom": {"start": {"H261": [-0.46, -0.1, 0.28], "O119": [0.99, -0.05, -0.73], "O95": [-0.8, -0.46, 1.12], "In34": [1.02, -1.77, 0.64], "O211": [0.46, 2.43, 0.2], "Ga18": [0.32, -0.02, -2.5], "Zn47": [-1.3, 2.12, -0.65], "In26": [-0.59, 1.53, 2.13], "Ga8": [2.19, 1.39, -0.44], "Ga3": [-2.88, -0.49, 0.6], "O68": [-0.97, 1.24, -2.31], "O105": [-2.39, 1.45, 0.83], "O188": [-0.49, -2.91, -0.49], "O101": [-2.84, -0.68, -1.28], "O196": [1.99, -1.05, 2.41], "O215": [-0.26, -1.65, -2.97], "O235": [3.59, -0.1, -0.76], "O209": [0.27, -3.1, 2.1], "O80": [-3.1, -2.28, 1.07], "O206": [1.31, 0.82, -3.75], "Zn51": [0.49, -1.71, 3.64]}, "top, those over 0.1 Å from the start": {"H261": [0.0, 0.0, 0.0], "O95": [-0.7, -0.38, 0.99], "Ga3": [-2.7, -0.49, 0.56]}, "end, those over 0.1 Å from the start": {"H261": [0.15, 0.16, -0.25], "In34": [0.9, -1.8, 0.72], "Ga18": [0.26, 0.01, -2.64], "Ga8": [2.24, 1.49, -0.43], "Ga3": [-2.65, -0.52, 0.59]}}, "run_times": ["r²SCAN relaxation in our DFT code (260 atoms): 227 s on 16 vCPUs (AMD EPYC).", "r²SCAN single point with a search for lower states in our DFT code, 4 runs (260 to 261 atoms): 201 to 305 s each on 32 vCPUs (AMD EPYC).", "sketches of the reaction's routes from a model of springs: 6 s on 2 vCPUs (AMD EPYC).", "searches for saddles and their ends with a learned potential, and not DFT (261 atoms): 25 s on one shared H100.", "r²SCAN single point in our DFT code, 2 runs (261 atoms): 91 to 93 s each on 16 vCPUs (AMD EPYC).", "r²SCAN relaxation of a reaction's end in our DFT code, 2 runs (261 atoms): 164 to 260 s each on 16 vCPUs (AMD EPYC).", "r²SCAN elastic band in our DFT code (261 atoms): 517 s on 32 vCPUs (AMD EPYC).", "HSE06 relaxation in our DFT code (260 atoms): 405 s on 32 vCPUs (AMD EPYC).", "HSE06 single point with a search for lower states in our DFT code (260 atoms): 1,134 s on 32 vCPUs (AMD EPYC).", "HSE06 relaxation of a reaction's end in our DFT code (261 atoms): 22 s on one H100.", "HSE06 relaxation of a reaction's end in our DFT code (261 atoms): 20 s on one H200.", "HSE06 elastic band in our DFT code (261 atoms): 109 s on one H200.", "HSE06 single point with a search for lower states in our DFT code, 2 runs (261 atoms): 62 to 72 s each on one H200.", "HSE06 single point with a search for lower states in our DFT code (261 atoms): 65 s on one H100.", "HISS single point with a search for lower states in our DFT code, 3 runs (261 atoms): 83 to 94 s each on one H200.", "HISS single point with a search for lower states in our DFT code (260 atoms): 1,857 s on 32 vCPUs (Intel Xeon).", "r²SCAN displacements of hydrogen in our DFT code, 3 runs (261 atoms): 270 to 393 s each on 16 vCPUs (AMD EPYC)."]}